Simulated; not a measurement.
{"formula": "ScRh6P4", "space_group": "P-6", "property": "dilute substitutional solute", "of": {"solute": "Hf"}, "method": {"name": "r²SCAN supercell, relaxed in a fixed cell and corrected for its strain", "program": "dft", "known_error": "In pure non-magnetic metals, plain r²SCAN missed 22 measured heats of solution by 0.13 eV on average and up to 0.5, 32 changes of volume by 0.6 Å³ and up to 3.8, with transition metals' the worst, and 18 bindings with a vacancy by 0.07 eV and up to 0.2, and all three heats at saturation were 0.3 to 0.7 eV too high; no compound was checked."}, "notes": ["One atom of Hf took the place of one of Sc or Rh or P in a supercell of 66 atoms that repeats every 10.1 Å, and the atoms were relaxed in the fixed cell. Each of five unlike sites was calculated.", "An element's sites are numbered in the order in which the structure lists them."], "caution": "The crystal's structure or ground state is in some doubt; see the notes after the results.", "structure": {"cell": {"a": 6.949, "c": 3.683}, "sites": [["Sc", "1a", 0, 0, 0], ["Rh", "3j", 0.4947, 0.066, 0], ["Rh", "3k", 0.1738, 0.7842, 0.5], ["P", "1c", "1/3", "2/3", 0], ["P", "3k", 0.3649, 0.1703, 0.5]], "relaxed_in": "r²SCAN", "starting_structure": "a calculated one from the Materials Project"}, "values": {"replaces": "Sc", "heat_of_solution_from_its_element_eV": -1.92, "chemical_potential_of_the_replaced_atom_for_that_heat_from_its_element_eV": -2.75, "heat_of_solution_at_saturation_eV": 0.63, "change_of_volume_Å3_per_solute_atom": 0.6}, "ground_state": {"method": "r²SCAN", "program": "dft", "energy_above_hull_meV_per_atom": 46, "magnetic_order": "none"}, "notes_on_the_results": {"notes": ["Its heat of solution on Sc is −1.92 eV, counted from hcp Hf (space group P6_3/mmc), so dissolving it gives off heat. By these energies the host lies above a mixture of other phases, and so can't grow in equilibrium. The conditions that those would set stand in for its growth, and of them the one that favours the solute most is taken, with a chemical potential, counted from the element at 0 K, of −2.75 eV for Sc, in equilibrium with solid Rh₂P from the Materials Project, solid ScP from the Materials Project and solid RhP₂ from the Materials Project. The heat would be −1.32 eV on Rh1, 0.25 eV on P2, 0.31 eV on Rh2 and 0.32 eV on P1, in the growth that favours each. So those differences needn't be site preferences. The Hf prefers the site of Sc to that of Rh1 by 0.59 eV where the host is grown poorest in Sc or Rh, and the site of Sc to that of Rh1 by 0.45 eV where it is poorest in P. At saturation the heat on Sc is 0.63 eV, with chemical potentials, counted from the elements at 0 K, of −2.54 eV for Hf and −2.75 eV for Sc, in equilibrium with solid ScP from the Materials Project and solid Sc₅HfP₆ from Alexandria. That heat depends on how stable solid Sc₅HfP₆ really is, for which only a predicted structure was used. The higher the heat at saturation, the less dissolves. The host lies 46 meV per atom above its competing phases of other formulas, and is taken as level with them for the chemical potentials, which is a convention: setting them by the host and some of those phases could move a heat by many times that much.", "With the Hf on Sc, relaxing moves the nearest atoms: 6 P by 0.01 Å outwards; 9 Rh by 0.02 Å inwards. The Hf stays on the site, and as nearest neighbours has 6 P at 2.87 Å and 9 Rh at 2.96 to 3.22 Å. By the cell's stress and the host's bulk modulus, each atom of Hf would swell the crystal by 0.6 Å³, or 4% of a mean atom's volume. This state has no moments, and no run started with one on the solute.", "On Rh1 the Hf would change the volume by +7.6 Å³, and has 5 P at 2.56 to 2.71 Å and 6 Rh at 2.66 to 2.93 Å. On P2 it would change the volume by +10.5 Å³, ends 0.58 Å off the site, and has 6 Rh at 2.49 to 2.65 Å and 2 P at 2.73 to 2.77 Å. On Rh2 it would change the volume by +9.4 Å³, and has 4 P at 2.45 to 2.55 Å and 6 Rh at 2.74 to 2.88 Å. On P1 it would change the volume by +13.2 Å³, and has 9 Rh at 2.57 to 2.62 Å.", "No site between the atoms was calculated. Each cell was relaxed again after the Hf had been pushed 0.3 Å off its place, so that no symmetry could hold it. That gained no more than 0.02 eV. A lower form may still have been missed. Zero-point motion and the entropy of vibrations are left out.", "The remaining notes are on the crystal's structure and ground state.", "Learned potentials relaxed some other structures of this formula and put them higher, and DFT didn't calculate them, so one may still be lower."]}, "run_times": {"this_property": ["Choice of a supercell: 2 s on 16 vCPUs (AMD EPYC).", "r²SCAN single point, 13 runs: from 22 s (11 atoms, 972 k-points) to 6.4 min (66 atoms, 162 k-points) on 16 vCPUs, summing to 34 min.", "r²SCAN relaxation in a fixed cell, 15 runs (66 atoms, 3×3×3 k-mesh): from 58 s to 5.3 min (both of those: 6 steps) on 16 vCPUs (Intel Xeon), summing to 44 min.", "Together these used 21 vCPU-hours.", "Its runs, timed or not, include those on the perfect crystal, but not any shared ones behind its elements' energies and its competing phases."]}}